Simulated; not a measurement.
{"formula": "NiWO4", "space_group": "C2/m", "property": "effective masses", "method": {"name": "r²SCAN+U without spin–orbit coupling or phonons, as the bare bands' conductivity masses, averaged over each edge's carriers at 300 K", "program": "The DFT code and BoltzTraP2 26.3.1"}, "notes": ["A carrier's mass is the harmonic mean over directions.", "The distance to the next band is the least at one k-point, among the states within 0.1 eV of the edge.", "A density-of-states mass is that of one band with both spins which would hold as many carriers.", "Spin–orbit coupling on its heavy atoms can change the masses markedly.", "The moments are held in their order, which a real crystal may have lost at 300 K. Another order, even of nearly the same energy, can halve or double a heavy mass.", "These masses can depend strongly on the U, and with the same U two codes differed by a quarter in one of our tests. Real carriers in such a crystal may hop as small polarons, which are left out.", "Coordinates of k are in the reciprocal axes of the conventional cell.", "The remaining notes are on the crystal's structure and ground state.", "In our tests on oxides of divalent Mn or Ni, the gap in r²SCAN with a U was mostly too narrow, by up to 1.8 eV.", "r²SCAN+U can choose the wrong magnetic order, or give one to a crystal that really has none."], "caution": "Some of these results are doubtful; see the notes after them.", "values": {"electron_mass_mₑ": 2.7, "electron_masses_by_direction_mₑ": {"along c": 0.98, "normal to the bc plane": 20, "along b": 22}, "electron_density_of_states_mass_mₑ": 4.7, "effective_density_of_conduction_states_at_300_K_per_cm3": 2.5e+20, "conduction_bottom_at": "zone-boundary point k = (1, 0, −0.5)", "distance_to_the_next_conduction_band_of_its_spin_eV": 0.03, "distance_to_the_conduction_bottom_of_the_other_spin_eV": 0.28, "hole_mass_mₑ": 4.5, "hole_masses_by_direction_mₑ": {"at 2° from c": 2.7, "along b": 6.0, "at 2° from the normal to the bc plane": 8.2}, "hole_density_of_states_mass_mₑ": 5.0, "effective_density_of_valence_states_at_300_K_per_cm3": 2.8e+20, "valence_top_at": "near k = (0.5, 0, −0.05)", "distance_to_the_next_valence_band_of_its_spin_eV": 0.01, "distance_to_the_valence_top_of_the_other_spin_eV": 0.21}, "structure": {"cell": {"a": 9.634, "b": 8.781, "c": 7.724, "beta": 114.43}, "sites": [["Ni", "4g", 0, 0.1876, 0], ["Ni", "4i", 0.1873, 0, 0.3429], ["W", "4h", 0, 0.2152, 0.5], ["W", "4i", 0.2159, 0, 0.8631], ["O", "4i", 0.1516, 0, 0.0627], ["O", "4i", 0.1501, 0, 0.5866], ["O", "8j", 0.0049, 0.1503, 0.7392], ["O", "8j", 0.1564, 0.3369, 0.5768], ["O", "8j", 0.162, 0.3439, 0.0794]], "relaxed_in": "r²SCAN+U (U = 2.4 eV on Ni and 3 eV on W)", "starting_structure": "a guess, made by putting other elements into another crystal's structure, and relaxing or resizing it with learned potentials"}, "ground_state": {"method": "r²SCAN+U", "program": "dft", "energy_above_hull_meV_per_atom": 35, "magnetic_order": "ferromagnetic", "kind_of_order_is_decided_in_this_method": false}, "notes_on_the_results": {"notes": ["The remaining notes are on the crystal's structure and ground state.", "The crystal lies 35 meV per atom above another structure of this formula, a measured one (COD 8103678) in space group P2/c.", "The magnetic order is undecided, since the lowest states are too close to rank with confidence.", "The gap depends on the order: in r²SCAN+U and on the same k-points, another state, with opposed spins and no net moment, has a gap that is 0.25 eV wider."], "on_the_method": {"known_error": "We have no test on magnets or on bands as narrow as its holes', whose masses depend strongly on the functional and the U, and whose real carriers often hop as small polarons."}}, "run_times": {"this_property": ["r²SCAN+U single point with band energies, 6 runs (24 atoms, 256 k-points, spin-polarised): from 33 s (bands at 2 k-points) to 2.2 min (bands at 320 k-points) on 16 vCPUs (AMD EPYC), summing to 7.6 min.", "BoltzTraP2, band interpolation and Boltzmann transport (24 atoms, 21 bands, 566 irreducible k-points): 11 s on 4 vCPUs (Intel Xeon).", "Together these used 2.0 vCPU-hours."]}}